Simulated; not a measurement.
{"formula": "Cs2Ru(NO)(C2O4)Cl3", "space_group": "P-1", "property": "band gap", "method": {"name": "HSE06, without phonons or spin–orbit coupling, but for the values that name the coupling", "program": "dft"}, "notes": ["If this gap lies between the filled and the empty d levels of Ru, excitations within that shell can absorb light far below it.", "Coordinates of k are in the reciprocal axes of the conventional cell."], "structure": {"cell": {"a": 6.938, "b": 7.376, "c": 12.84, "alpha": 87.81, "beta": 80.33, "gamma": 67.52}, "sites": [["Cs", "2i", 0.0676, 0.1687, 0.1447], ["Cs", "2i", 0.1865, 0.6464, 0.4145], ["Ru", "2i", 0.3081, 0.1943, 0.7937], ["C", "2i", 0.3812, 0.0769, 0.3599], ["C", "2i", 0.4034, 0.9217, 0.6237], ["O", "2i", 0.2141, 0.1931, 0.4073], ["O", "2i", 0.2414, 0.0427, 0.6864], ["O", "2i", 0.3941, 0.8141, 0.5569], ["O", "2i", 0.3948, 0.9447, 0.2922], ["O", "2i", 0.4356, 0.4219, 0.9233], ["N", "2i", 0.3813, 0.3263, 0.8763], ["Cl", "2i", 0.0552, 0.6805, 0.1288], ["Cl", "2i", 0.2449, 0.4538, 0.672], ["Cl", "2i", 0.3786, 0.908, 0.8979]], "relaxed_in": "r²SCAN", "starting_structure": "a measured one from the Crystallography Open Database"}, "values": {"band_gap_eV": 3.32, "gap_type": "direct", "valence_top_at": "zone-boundary point k = (0, 0, 0.5)", "conduction_bottom_at": "zone-boundary point k = (0, 0, 0.5)", "least_direct_gap_eV": 3.32, "band_gap_with_spin_orbit_eV": 3.3}, "ground_state": {"method": "r²SCAN", "program": "dft", "energy_above_hull_meV_per_atom": 107, "band_gap_eV": 2.15, "magnetic_order": "none"}, "notes_on_the_results": {"notes": ["The gap with spin–orbit coupling is HSE06's, less the 0.02 eV that the coupling takes from the gap in r²SCAN on this structure."], "on_the_method": {"known_error": "In our tests on 13 compounds of Ru, Rh or Os without moments, to which it gave under 2.3 eV, HSE06's gap was always wider than the measured one, by 0.35 eV on average."}}, "run_times": {"this_property": ["HSE06 single point with band energies (28 atoms, 18 k-points, bands at 6 k-points): 37 s on 32 vCPUs (AMD EPYC).", "r²SCAN+SOC single point with band energies (28 atoms, 18 k-points, with a search for the band edges over many further k-points): 36 s on 16 vCPUs (AMD EPYC).", "Together these used 29 vCPU-minutes.", "Of these, the runs added for a study of the band edges with spin–orbit coupling (methods run: r²SCAN+SOC) used 9.6 vCPU-minutes.", "A calculation may also rest on runs that weren't added for it."]}}